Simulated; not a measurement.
{"formula": "PbSnS3", "space_group": "Pnma", "property": "Mössbauer parameters", "of": {"nucleus": "119Sn"}, "method": {"name": "r²SCAN+rVV10", "program": "dft", "known_error": "In our tests its isomer shifts missed 27 measured ones by 0.12 mm/s on average, and its splittings were typically a quarter off, and too large for tin(II)."}, "notes": ["The parameters are for atoms at rest. Velocities are for the γ ray of 23.87 keV. The splitting has the sign of eQVzz, for the excited level's tabulated quadrupole moment Q of −132 mb (Stone, IAEA, INDC(NDS)-0833, 2021).", "The isomer shift is against CaSnO₃ or SnO₂, from the density at the nucleus by a straight line that is fitted to the measured shifts of 27 sites. How well it ranks similar crystals hasn't been tested.", "Spin–orbit coupling is left out, which can move the gradients at and beside Pb and Sn. In our tests it moved some heavy elements' by next to nothing, and Bi's in Bi₂Se₃ by over half."], "caution": "The crystal's structure or ground state is in some doubt; see the notes after the results.", "values": {"sites": {"Sn": {"isomer_shift_mm_per_s": 1.13, "quadrupole_splitting_mm_per_s": 0.44, "Vzz_1e21_V_per_m2": -5.07, "asymmetry": 0.57, "Vzz_axis": "towards a neighbouring S"}}}, "structure": {"cell": {"a": 8.783, "b": 3.811, "c": 14.06}, "sites": [["Pb", "4c", -0.0054, 0.25, 0.1729], ["Sn", "4c", 0.1683, 0.25, 0.552], ["S", "4c", 0.0181, 0.25, 0.3947], ["S", "4c", 0.1598, 0.25, 0.9928], ["S", "4c", 0.2852, 0.25, 0.7132]], "relaxed_in": "r²SCAN+rVV10", "starting_structure": "a calculated one from the Materials Project"}, "ground_state": {"method": "r²SCAN+rVV10", "program": "dft", "energy_above_hull_meV_per_atom": 0, "magnetic_order": "none"}, "notes_on_the_results": {"notes": ["By Löwdin's projections, Sn's valence shell holds 1.18 s and 1.99 p electrons, of which the p orbital along the axis of Vzz holds 0.67 electrons, and the two across it 0.66 each on average. These counts move charge from anions to cations, so they compare only between sites with like neighbours, and to about 0.03 electron. In our tests an imbalance of under 0.2 electron followed the gradient poorly. In a few test crystals an s electron was worth about +3.6 mm/s of shift, and a p electron −0.4.", "The remaining notes are on the crystal's structure and ground state.", "Learned potentials relaxed some other structures of this formula and put them higher, and DFT didn't calculate them, so one may still be lower.", "Spin–orbit coupling narrows the gap in r²SCAN+rVV10 little, if at all. In our tests on such compounds of Pb, Bi or Po, that gap was typically 20 to 30% narrower than HSE06's, which may itself be too wide."]}, "run_times": {"this_property": ["r²SCAN+rVV10 single point with electric field gradients (20 atoms, 84 k-points): 13 s on 16 vCPUs (AMD EPYC).", "r²SCAN+rVV10 single point (20 atoms, 84 k-points): 15 s on 16 vCPUs (AMD EPYC).", "Together these used 7.5 vCPU-minutes."]}}